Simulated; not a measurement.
{"film": "IrAl", "face": "IrAl(110)", "precursor": "IrF6", "co_reactants": ["Al(CH3CH(CH2)CH3)3"], "abbreviations": {"CH3CH(CH2)CH3": "isobutyl, C4H9"}, "about": "A calculated cycle of thermal atomic layer deposition (ALD), in growth on one face of the film itself, so it says nothing of nucleation on another material. Its values are calculated, and use a measurement only where they say so. The precursor and the process may never have been tried, and volatility wasn't calculated. * marks an adsorbed species, (g) a gas and (s) a solid. Formulas show which atoms are joined, and no multiple bonds.", "caveat": "In rev-vdW-DF2's tests of this slab with Cl, CO and an adatom, a finer k-mesh than the energies' moved an energy of adsorption by up to 0.04 eV (2.2%), a wider cell (where the site was the same) by 0.02 eV (1.0%), and more held layers by 0.08 eV (4.1%), where the percentages are of those energies' mean size.", "series": ["Thermal ALD on IrAl(110) with Al(CH3CH(CH2)CH3)3, in which the metal's precursor changes", "Thermal ALD on IrAl(110) from IrF6, in which the co-reactant changes", "Thermal ALD from IrF6 and Al(CH3CH(CH2)CH3)3, in which the film or its face changes"], "conditions": "IrF6 at 10 Pa for 2 s, then Al(CH3CH(CH2)CH3)3 at 100 Pa for 10 s, each followed by 5 s in vacuum.", "method": {"slab": "The slab was cut from the crystal at rev-vdW-DF2's lattice (a = 3.006 Å), and is 6.5 Å thick, with its lowest 50% of atoms held and Al and Ir outermost. In rev-vdW-DF2 it had the lowest surface energy, by only 1 to 3%, of 8 endings of 5 low-index faces that aren't polar, each in its smallest cell, at chemical potentials midway between those of the film's equilibria with its two neighbouring solids.", "dft": "Plane-wave PAW DFT in our DFT code. Each adsorbed fragment and each step was calculated alone on a slab about 11 to 14 Å wide. Learned potentials proposed poses and paths, and rev-vdW-DF2 gave the structures and the adsorbates' harmonic vibrations. r²SCAN+rVV10, optB88-vdW and RPBE are single points on those. optB88-vdW is close kin to rev-vdW-DF2, so their agreement shows little. RPBE has no dispersion, and can leave a molecule unbound on those structures, which acts as a false barrier to its landing, so its kinetics means little for bulky precursors.", "network": "The steps were listed by rule: the loss of each ligand, the scissions of small fragments, chosen transfers of H and of ligands, and the ways to volatile products. A step outside that list may be faster. A metal complex or silane that any of our cycles doses is taken only in the pose in which it lands, even where a step makes it on the face. Some have a form that is lower by 0.2 to about 2 eV, so such a step can be far too slow. A larger ligand breaks down only by the one or two routes that a rough search with the learned potential PET-MAD found easiest, and takes H in one order. That choice matters: for one Ru precursor, adding other cycles' carbon fragments cut the growth 7 to 600 times, and the precursor's own deposition thousands of times. The co-reactant by itself runs on all this cycle's steps, which depend on the precursor's ligands, so its own deposit, and whether growth counts as self-limited, can differ greatly between cycles on one face.", "rates": "Harmonic transition-state theory, on the adsorbates' own modes less a saddle's lowest, with those under 50 cm⁻¹ raised to that, and ideal gases with their full entropy. There's no tunnelling, and equivalent paths count once. Diffusion and a molecule's landing in its adsorbed state are assumed to have no barrier. An atom joins or leaves a solid, with no barrier, as a bare adatom. On a flat face a lone one usually lies well above the solid, so the last ligand may leave more easily at a real step or island. A metal atom can also do so with one of the face's O, as at a kink, and in a further run with one halogen. Either can give etching, which may or may not be real. Where DFT's layers of a compound film's own elements, or of Al or Zn, gather into islands, atoms also pass straight between those and the solids, which can speed etching as well as growth, though a step's values are a lone adatom's. Other atoms first have to leave theirs.", "simulation": "Our own mean-field rate equations, with 15 sites a nm² and nothing fitted to measurements, ran from the clean face for up to 100 cycles. Residues can go on building up for thousands, so even a growth that isn't marked as still changing may later fall, or stop. By-products never return, one with a metal, Si or B but no C or H leaves no faster than its vapour pressure in that functional allows (where it isn't also a reactant, and the calculated solids and 100 Pa of O2 can make it up; RPBE's is often many powers of ten above the others', and can give false etching), and the face keeps its structure. In a cycle, residues stay on top and block the face, and a solid that their chemical potentials favour is only noted. The precursor was also run by itself, on the steps that all its cycles on this face share, and once more with its metal's carbides, nitrides, oxides and phosphides free to grow and one atomic layer of the film within reach. Any carbon of its own can also become graphite, with no barrier, in a third such run, and in no other. In those three its own O, and its N except on a nitride, are crowded as its other fragments are. No other solid has a surface of its own, so the model can miss the growth of an oxide that ends a real window. The cycles ended sooner only where they repeated exactly, or were very slow to integrate. Any others are marked as still changing if their deposit varied by over 5% plus 0.005 atoms a nm² in the last 30, unless they swing. A swing's mean can depend on the time steps. The metal and each calculated compound of the film's two elements can grow, with no barrier to nucleation or to mixing, though a bare metal atom reaches a compound only through its pure solid, and one atomic layer of the earlier film can react in each cycle, or in the whole of a reactant's run by itself. Many windows rest on that depth. Bare foreign adatoms that are under 1e-20 a site name no solid, unless the face also holds islands of them, or bare carbon chains.", "crowding": "A fragment's binding weakens as in DFT's layers of it, or of one with the same two or more atoms other than H, and steeply beyond the densest, which a small cell can make too sharp for a large ligand. Any other, and NH3, is raised by the layer's spreading pressure times its van der Waals footprint, and if it's volatile by at most its binding. Any attraction in DFT's layers is left out, unless single atoms gather into islands. A gas with a calculated vapour pressure counts as volatile above 1e-4 Pa, a sharp switch that can itself start or stop the growth. Only this cycle's own layers lend their curves, so another cycle on this face may crowd the same fragment differently. A molecule that may lie on top of the layer takes almost no room, so one that evaporates slowly can pile up past a layer. A metal complex's saddle is raised as its reactants are, and any other by the mean of its two sides. There are no hydrogen bonds between unlike species, so NH3 and H2O are hindered too much. In 5678 of our rev-vdW-DF2 calculations of a fragment or a saddle in a layer of another, made after this rule was chosen, the mean rise was 0.52 eV, and 0.80 eV by this rule, whose mean error was 0.50 eV (77% of the rises' mean size). 40% of those layers were of O, CO, Cl or F, and 75% on pure metals. A full layer can jam, since a step's products need their whole size in it, which can give a false lack of growth. Growth can be very sensitive to those sizes: making one residue 7% smaller cut one cycle's a hundredfold, and giving fragments that differ only in H their own sizes, in place of one, moved some onsets by over 200 K, in several functionals alike. The model also assumes that H crowds only H, that bare metal atoms crowd only each other, that a co-reactant's own O, N, halogen, Si, B, Al or Zn species crowd only each other (but for O beside a halide or oxide precursor), and that all the rest crowd each other. In DFT's layers those groups do crowd each other. The assumption stands in for a real layer's defects and for reactions on top of it, so the groups' amounts can add up to more than a real face holds. One further run has a single group. Where a layer was calculated in two cells, and its lone fragment binds more strongly in the wider one than in the narrower, that gain is left out, as is any smaller repulsion."}, "checks_against_measurements": ["This model missed our pass mark against published processes (70% of each outcome right, and temperatures within 50 K, better than guessing their median and 75% in order). So did an earlier version, whose cases guided its changes. It ran at its own doses, on flat faces, and is fitted to no case, but wasn't built blind to any. Growth counted, self-limited or not, at any temperature that the paper tried, unless one foreign solid stayed favoured. The figures are rev-vdW-DF2's. Its new cases are too few for a pass. Of 6 processes that grew the metal, it grew it in 3, but all of those are just old cases with one more dose. In 6 that grew an oxide or a nitride, it grew no metal, but nothing else either. For 7 precursors, its temperatures of decomposition were a mean 219 K from the published ones (42% of the absolute temperature; +162 K with its sign), or 120 K (23%; +40 K) if their carbon can become graphite, against 85 K for guessing their median. Many of the published ones are only upper bounds, and one is disputed. On the old cases, which are no test of the changes, it grew the metal in 19 of the 24 that did (RPBE in 4, and rev-vdW-DF2 in 2 if every adsorbate crowds every other), and wrongly in 3 of the 11 that didn't. It was off by 78 K (16%; +58 K) in 18 lowest reported temperatures of growth, against 47 K for guessing, and by 267 K (50%; +255 K) in 8 of decomposition, or 126 K (24%; +37 K) with graphite, against 86 K. Temperatures outside 50 to 650 °C count as those ends, and without graphite 9 of the 15 precursors didn't decompose below 650 °C. Most of the processes that grew the metal burn the ligands of Ru, Rh or Ir, and none confirms the model's growth from a chloride, or of a silicide or an aluminide.", "Against the tabulated enthalpies of 26 whole reactions of 12 precursors (halides, carbonyls and RuO₄), for each molecule of precursor, the mean absolute error was 1.57 eV (47% of the mean size) in rev-vdW-DF2, 1.59 (47%) in r²SCAN+rVV10, 1.94 (57%) in optB88-vdW and 1.76 (52%) in RPBE. Every one was too far uphill in every method, so the methods' spread doesn't show this error. VASP repeated three of them in all but RPBE, and was a further 0.05 to 0.36 eV uphill (2% to 13% of the error). In rev-vdW-DF2, 93 differences between them of over 0.3 eV (5.1 on average) were 15% off, and 95% had the right sign. So rev-vdW-DF2 missed our pass mark (0.5 eV and 15%). For 3 that burn two precursors' ligands, the mean absolute error was 5.53 eV (8.9% of the mean size) in rev-vdW-DF2, 4.46 (7.1%) in r²SCAN+rVV10, 5.67 (9.1%) in optB88-vdW and 4.88 (7.8%) in RPBE. So rev-vdW-DF2 missed our pass mark (the same).", "Against 15 barriers of small molecules on Ru, Rh, Ir and NiAl, derived from measurements (three are those of functionals that match molecular beams, one of them RPBE), the mean absolute error was 0.41 eV (46% of the mean size) in rev-vdW-DF2, 0.50 (55%) in r²SCAN+rVV10, 0.35 (39%) in optB88-vdW and 0.16 (18%) in RPBE. On average rev-vdW-DF2 put the 7 from the gas 0.56 eV (77%) too low, the 5 splittings on the surface 0.29 eV (31%) too low and the 3 recombinations 0.28 eV (22%) too high. In rev-vdW-DF2, 29 differences between them of over 0.2 eV (0.87 on average) were 58% off, and 86% had the right sign. So rev-vdW-DF2 missed our pass mark (0.2 eV and 25%, with differences under 50% off and 85% right in sign). RPBE met it. Trends between faces are barely tested. No measured case had a halogen, a precursor or a large ligand, or was on Mo or a silicide.", "Against 9 binding energies of H, O and small molecules on Ru, Rh and Ir, derived from measurements, the mean absolute error was 0.33 eV (29% of the mean size) in rev-vdW-DF2, 0.49 (43%) in r²SCAN+rVV10, 0.33 (29%) in optB88-vdW and 0.29 (25%) in RPBE. In rev-vdW-DF2, all of them were too strong. RPBE's error is mostly that of NH₃ and two alkanes, which it binds too weakly or not at all. In rev-vdW-DF2, 7 differences between them of over 0.2 eV (0.61 on average) were 25% off, and 100% had the right sign. So rev-vdW-DF2 missed our pass mark (0.2 eV and 25%, with differences under 50% off and 85% right in sign). Trends between faces are barely tested. No measured case had a halogen, a precursor or a large ligand, or was on Mo or a compound."], "this_network": {"fragments": 59, "steps": {"with a saddle": 71, "with no saddle on their lowest proposed path": 3, "with an estimated top": 4, "dropped, since a fragment of theirs falls apart by itself": 5, "left out for want of a value": 1}, "layers": 11, "left_out": ["Ir(CH3CH(CH2)CH3)F5* + H* → IrF5* + CH3CH(CH3)CH3*"]}, "how_steps_are_given": "Each functional's list is the reaction energy and the barrier (electronic, in eV), and log10 of the rate constant per second at 200, 300 and 400 °C. All are for the bare face, and count from reactants that lie apart, so crowding changes them. A rate is the constant times each reactant's coverage, and a landing's is for one site at its dose's pressure. The bonds and the prefactor are rev-vdW-DF2's, and the prefactor goes with the electronic barrier at 300 °C. The lists of fastest steps rank only scissions, chosen transfers and desorption, and not additions or most other reverse steps, which may be faster.", "cycle": {"simulation": "rev-vdW-DF2's at 400 °C", "outcome": "growth, off the film's composition, with solid C favoured; a dose converts or removes nearly all of the main solid within reach, so the amounts may depend on that assumed depth; the co-reactant by itself, from the clean face, goes on depositing its own metal", "its mean cycle's balance for each Ir atom, to two figures, without traces but with side reactions, which an endless supply of gas can make huge": "2.2 IrAl(s) + 24 Al(CH3CH(CH2)CH3)3(g) + 9.8 IrF6(g) → 1.6 Ir2Al9(s) + 0.034 IrAl3(s) + 0.96 Al(CH3CH(CH2)CH3)2F(g) + 1.4 Al(CH3CH(CH2)CH3)F2(g) + 3.1 IrF5(g) + 5.6 IrF4(g) + 3.5 AlF3(g) + 5.8 AlF(g) + 63 CH3C(CH2)CH3(g) + 4 CH2CCH2(g) + 1.4 CH3CCH(g) + 1.7 C2H2(g) + 41 H2(g) + 0.36 HF(g)", "doubt": "For its gases to leave at 400 °C, the model's crowding has to weaken their binding: IrF4's by at least 2.4 eV and IrF5's by at least 3.2 eV. On a real face they may stay, or react in another way.", "route": "One closed route along that cycle's net flows, for one unit of Ir2Al9. Others run beside it, so its net reaction needn't be the balance.", "net": {"reaction": "13 Al(CH3CH(CH2)CH3)3(g) + 2 IrF6(g) → Ir2Al9(s) + 4 AlF3(g) + 39 CH3C(CH2)CH3(g) + 39/2 H2(g)", "electronic energy, and free energy at 200, 300 and 400 °C with each gas at 1 bar, in eV": {"rev-vdW-DF2": [-5.59, -44.72, -51.68, -58.66], "r²SCAN+rVV10": [-2.45, -41.57, -48.53, -55.51], "optB88-vdW": [-4.6, -43.73, -50.69, -57.67], "RPBE": [-13.7, -52.82, -59.78, -66.76]}, "agreement": "The functionals agree on the sign at 300 °C, where they differ by up to 11.25 eV, or 21% of its mean size.", "by_other_methods": {"about": "Enthalpy at 298 K, partly from measurement. The gases and the solid's free atoms are in each method, in Gaussians, with rev-vdW-DF2's vibrations. The atoms condense by their elements' measured enthalpies of sublimation (CRC Handbook, 2000), and a compound forms from its elements in rev-vdW-DF2. It has no spin–orbit coupling, whose lowering of a heavy atom would put deposition further downhill. No rate or simulation uses it. Against the tabulated enthalpies of 12 reductions of gaseous halides and oxides by H₂, the mean absolute error was 0.46 eV (20% of the mean size) in ωB97M-V, 0.55 (23%) in ωB97M(2) and 0.35 (15%) in CCSD(T). So ωB97M-V missed our pass mark (0.5 eV and 15%). On the 26 reactions by which the slabs' methods were checked, the mean absolute error was 0.72 eV (21% of the mean size) in ωB97M-V, 0.85 (25%) in ωB97M(2) and 0.32 (9.4%) in CCSD(T). On the 3 that burn ligands, the mean absolute error was 1.68 eV (2.7% of the mean size) in ωB97M-V, 1.68 (2.7%) in ωB97M(2) and 0.32 (2.1%) in CCSD(T) (on the 1 that gave a value). No scored case had Rh or Ir.", "enthalpy_at_25_°C_eV": {"CCSD(T)": -12.64, "ωB97M-V": -8.83, "ωB97M(2)": -8.39}}}, "doses": [{"dose": "IrF6", "sum": "4/9 Ir2Al9(s) + 2 IrF6(g) → 26/9 Ir(s) + 4 AlF3(g)", "steps": [{"step": "IrF6(g) → IrF6*", "times": "2", "rev-vdW-DF2": [-4.2, 0.0, 3.7, 3.6, 3.6], "r²SCAN+rVV10": [-4.55, 0.0, 3.7, 3.6, 3.6], "optB88-vdW": [-4.7, 0.0, 3.7, 3.6, 3.6], "RPBE": [-2.59, 0.0, 3.7, 3.6, 3.6]}, {"step": "IrF6* → IrF5* + F*, with no saddle by assumption", "times": "2", "note": "Many starts of IrF6* fell apart as they relaxed on the learned potential PET-MAD, so the simulation lets it split and rejoin with no saddle, beside any path that has one. DFT didn't test that.", "reaction_energy_eV": {"rev-vdW-DF2": -2.09, "r²SCAN+rVV10": -1.87, "optB88-vdW": -2.06, "RPBE": -2.32}}, {"step": "IrF5* → IrF4* + F*", "times": "2", "rev-vdW-DF2": [-1.2, 0.31, 9.8, 10.3, 10.7], "r²SCAN+rVV10": [-1.19, 0.33, 9.6, 10.2, 10.6], "optB88-vdW": [-1.3, 0.31, 9.8, 10.4, 10.8], "RPBE": [-1.15, 0.32, 9.7, 10.3, 10.7], "bonds_at_the_saddle": "Ir–F 2.44 Å", "log10_prefactor": 13.1}, {"step": "IrF4* → IrF3* + F*", "times": "2", "note": "In DFT further bonds parted beyond its top.", "rev-vdW-DF2": [-0.25, 0.71, 6.6, 7.9, 8.9], "r²SCAN+rVV10": [-0.14, 0.7, 6.7, 8.0, 9.0], "optB88-vdW": [-0.13, 0.67, 7.1, 8.3, 9.2], "RPBE": [-0.53, 0.59, 7.9, 9.0, 9.8], "bonds_at_the_saddle": "Ir–F 3.17 Å", "log10_prefactor": 14.2}, {"step": "IrF3* → IrF2* + F*", "times": "2", "note": "In DFT further bonds parted beyond its top.", "rev-vdW-DF2": [-0.07, 0.59, 7.7, 8.8, 9.5], "r²SCAN+rVV10": [0.09, 0.66, 7.0, 8.2, 9.0], "optB88-vdW": [-0.2, 0.51, 8.5, 9.5, 10.1], "RPBE": [-0.04, 0.46, 9.0, 9.9, 10.5], "bonds_at_the_saddle": "Ir–F 2.35 Å", "log10_prefactor": 14.0}, {"step": "IrF2* → IrF* + F*", "times": "2", "rev-vdW-DF2": [-0.47, 0.52, 7.8, 8.8, 9.4], "r²SCAN+rVV10": [-0.38, 0.64, 6.5, 7.7, 8.5], "optB88-vdW": [-0.5, 0.43, 8.8, 9.5, 10.1], "RPBE": [-0.63, 0.48, 8.2, 9.1, 9.7], "bonds_at_the_saddle": "Ir–F 2.31 Å", "log10_prefactor": 13.3}, {"step": "IrF* → Ir* + F*", "times": "2", "rev-vdW-DF2": [0.19, 1.7, 3.6, 4.9], "r²SCAN+rVV10": [0.35, 1.05, 1.5, 3.4, 4.8], "optB88-vdW": [0.06, 1.0, 2.0, 3.9, 5.2], "RPBE": [0.25, 1.16, 0.4, 2.5, 4.0], "bonds_at_the_saddle": "Ir–F 2.53 Å", "log10_prefactor": 12.7}, {"step": "Ir* → Ir(s)", "times": "2", "reaction_energy_eV": {"rev-vdW-DF2": -1.71, "r²SCAN+rVV10": -1.82, "optB88-vdW": -1.55, "RPBE": -1.53}}, {"step": "1/9 Ir2Al9(s) → 2/9 Ir(s) + Al*", "times": "4", "reaction_energy_eV": {"rev-vdW-DF2": -0.24, "r²SCAN+rVV10": -0.26, "optB88-vdW": -0.23, "RPBE": -0.05}}, {"step": "Al* + F* → AlF*", "times": "4", "rev-vdW-DF2": [-1.61, 0.15, 10.8, 11.1, 11.3], "r²SCAN+rVV10": [-1.82, 0.08, 11.5, 11.7, 11.7], "optB88-vdW": [-1.53, 0.2, 10.2, 10.6, 10.8], "RPBE": [-1.74, 0.33, 8.9, 9.5, 9.9], "bonds_at_the_saddle": "Al–F 3.09 Å", "log10_prefactor": 12.4}, {"step": "AlF* + F* → AlF2*", "times": "4", "rev-vdW-DF2": [-0.85, 0.15, 10.9, 11.2, 11.4], "r²SCAN+rVV10": [-0.94, 0.2, 10.4, 10.7, 11.0], "optB88-vdW": [-0.83, 0.14, 11.0, 11.3, 11.4], "RPBE": [-0.74, 0.19, 10.5, 10.8, 11.1], "bonds_at_the_saddle": "Al–F 2.46 Å", "log10_prefactor": 12.5}, {"step": "AlF2* + F* → AlF3*", "times": "4", "rev-vdW-DF2": [-0.69, 0.09, 11.4, 11.5, 11.7], "r²SCAN+rVV10": [-0.79, 0.08, 11.5, 11.6, 11.7], "optB88-vdW": [-0.69, 0.09, 11.4, 11.6, 11.7], "RPBE": [-0.6, 0.13, 11.0, 11.2, 11.4], "bonds_at_the_saddle": "Al–F 2.98 Å", "log10_prefactor": 12.3}, {"step": "AlF3* → AlF3(g)", "times": "4", "rev-vdW-DF2": [2.2, 2.2, -5.6, -1.7, 1.0], "r²SCAN+rVV10": [2.48, 2.48, -8.6, -4.2, -1.1], "optB88-vdW": [2.29, 2.29, -6.6, -2.5, 0.3], "RPBE": [1.54, 1.54, 1.5, 4.1, 6.0], "log10_prefactor": 17.6}]}, {"dose": "Al(CH3CH(CH2)CH3)3", "sum": "26/9 Ir(s) + 13 Al(CH3CH(CH2)CH3)3(g) → 13/9 Ir2Al9(s) + 39 CH3C(CH2)CH3(g) + 39/2 H2(g)", "steps": [{"step": "Al(CH3CH(CH2)CH3)3(g) → Al(CH3CH(CH2)CH3)3*", "times": "13", "rev-vdW-DF2": [-1.79, 0.0, 4.8, 4.7, 4.7], "r²SCAN+rVV10": [-2.09, 0.0, 4.8, 4.7, 4.7], "optB88-vdW": [-1.9, 0.0, 4.8, 4.7, 4.7], "RPBE": [0.44, 0.44, -5.7, -4.9, -4.4]}, {"step": "Al(CH3CH(CH2)CH3)3* → Al(CH3CH(CH2)CH3)2* + CH3CH(CH2)CH3*", "times": "13", "note": "Its lowest proposed path had no saddle. Any further barrier is the height of a pose on that path over the lowest one.", "rev-vdW-DF2": [-1.04, 0.0, 12.7, 12.7, 12.7], "r²SCAN+rVV10": [-1.13, 0.0, 12.2, 12.3, 12.3], "optB88-vdW": [-0.95, 0.0, 12.8, 12.8, 12.8], "RPBE": [-1.08, 0.0, 13.0, 13.1, 13.1], "log10_prefactor": 12.7}, {"step": "Al(CH3CH(CH2)CH3)2* → Al(CH3CH(CH2)CH3)* + CH3CH(CH2)CH3*", "times": "13", "rev-vdW-DF2": [-0.29, 0.45, 7.8, 8.7, 9.4], "r²SCAN+rVV10": [-0.32, 0.43, 8.1, 8.9, 9.5], "optB88-vdW": [-0.19, 0.52, 7.1, 8.1, 8.9], "RPBE": [-0.71, 0.36, 8.8, 9.5, 10.0], "bonds_at_the_saddle": "Al–C 2.69 Å", "log10_prefactor": 12.7}, {"step": "Al(CH3CH(CH2)CH3)* → Al* + CH3CH(CH2)CH3*", "times": "13", "rev-vdW-DF2": [0.69, 1.55, -3.1, -0.3, 1.6], "r²SCAN+rVV10": [0.76, 1.8, -5.8, -2.6, -0.3], "optB88-vdW": [0.77, 1.59, -3.5, -0.7, 1.3], "RPBE": [1.15, 2.05, -8.5, -4.8, -2.2], "bonds_at_the_saddle": "Al–C 3.03 Å", "log10_prefactor": 13.3}, {"step": "CH3CH(CH2)CH3* → CH3C(CH2)CH3* + H*", "times": "39", "rev-vdW-DF2": [-0.58, 0.51, 9.1, 9.8, 10.4], "r²SCAN+rVV10": [-0.73, 0.48, 9.4, 10.1, 10.6], "optB88-vdW": [-0.48, 0.55, 8.6, 9.4, 10.0], "RPBE": [-0.33, 0.65, 7.6, 8.6, 9.3], "bonds_at_the_saddle": "C–H 1.73 Å", "log10_prefactor": 14.3}, {"step": "CH3C(CH2)CH3* → CH3C(CH2)CH3(g)", "times": "39", "rev-vdW-DF2": [1.17, 1.17, 5.9, 7.9, 9.3], "r²SCAN+rVV10": [1.4, 1.4, 3.4, 5.8, 7.6], "optB88-vdW": [1.1, 1.1, 6.6, 8.5, 9.8], "RPBE": [0.11, 0.11, 13.0, 13.1, 13.1], "log10_prefactor": 18.2}, {"step": "2/9 Ir(s) + Al* → 1/9 Ir2Al9(s)", "times": "13", "reaction_energy_eV": {"rev-vdW-DF2": 0.24, "r²SCAN+rVV10": 0.26, "optB88-vdW": 0.23, "RPBE": 0.05}}, {"step": "2 H* → H2*, with no saddle by assumption", "times": "39/2", "note": "Many starts of H2* fell apart as they relaxed on the learned potential PET-MAD, so the simulation lets it split and rejoin with no saddle, beside any path that has one. DFT didn't test that.", "reaction_energy_eV": {"rev-vdW-DF2": 1.2, "r²SCAN+rVV10": 1.43, "optB88-vdW": 1.09, "RPBE": 1.04}}, {"step": "H2* → H2(g)", "times": "39/2", "rev-vdW-DF2": [0.04, 0.04, 11.7, 11.6, 11.5], "r²SCAN+rVV10": [0.04, 0.04, 11.7, 11.6, 11.5], "optB88-vdW": [0.06, 0.06, 11.5, 11.5, 11.4], "RPBE": [-0.01, 0.0, 12.2, 12.0, 11.9], "log10_prefactor": 11.9}]}]}, "competing_reactions": {"fastest_steps_of_each_reactant_and_ligand": {"IrF6*": [{"step": "IrF6* → IrF5* + F*", "rev-vdW-DF2": [-2.09, 0.02, 12.5, 12.6, 12.6], "r²SCAN+rVV10": [-1.87, 0.04, 12.3, 12.4, 12.5], "optB88-vdW": [-2.06, 0.03, 12.5, 12.5, 12.6], "RPBE": [-2.32, 0.0, 12.8, 12.8, 12.8], "bonds_at_the_saddle": "Ir–F 2.45 Å", "log10_prefactor": 12.8}, {"step": "IrF6* → IrF6(g)", "rev-vdW-DF2": [4.2, 4.2, -27.2, -19.6, -14.2], "r²SCAN+rVV10": [4.55, 4.55, -31.0, -22.7, -16.9], "optB88-vdW": [4.7, 4.7, -32.6, -24.0, -18.0], "RPBE": [2.59, 2.59, -10.1, -5.4, -2.2], "log10_prefactor": 17.3}], "Al(CH3CH(CH2)CH3)3*": [{"step": "Al(CH3CH(CH2)CH3)3* → Al(CH3CH(CH2)CH3)2* + CH3CH(CH2)CH3*", "values": "as above"}, {"step": "Al(CH3CH(CH2)CH3)3* → Al(CH3CH(CH2)CH3)3(g)", "rev-vdW-DF2": [1.79, 1.79, -0.3, 3.1, 5.6], "r²SCAN+rVV10": [2.09, 2.09, -3.6, 0.5, 3.3], "optB88-vdW": [1.9, 1.9, -1.5, 2.2, 4.7], "RPBE": [-0.44, 0.0, 13.0, 13.1, 13.1], "log10_prefactor": 18.9}], "CH3CH(CH2)CH3*": [{"step": "CH3CH(CH2)CH3* → CH3C(CH2)CH3* + H*", "values": "as above"}, {"step": "CH3CH(CH2)CH3* → CH3CH(CH2)CH2* + H*", "rev-vdW-DF2": [-0.27, 0.47, 8.1, 8.8, 9.4], "r²SCAN+rVV10": [-0.33, 0.39, 9.0, 9.5, 10.0], "optB88-vdW": [-0.18, 0.59, 6.9, 7.8, 8.5], "RPBE": [-0.1, 0.61, 6.7, 7.6, 8.3], "bonds_at_the_saddle": "C–H 1.51 Å", "log10_prefactor": 13.0}]}, "the_precursor_alone": {"about": "One dose and purge of the precursor on the clean face at 400 °C, in rev-vdW-DF2's simulation.", "gases_given_off_less_taken_up_per_nm2": {"IrF6(g)": -6.7, "IrF4(g)": 2.1, "AlF3(g)": 0.56, "IrF5(g)": 0.55}, "left_on_each_nm2": {"F*": 13, "AlF3*": 4.7, "Ir*": 0.067}, "doubt": "For its gases to leave at 400 °C, the model's crowding has to weaken their binding: IrF4's by at least 2.4 eV and IrF5's by at least 3.2 eV. On a real face they may stay, or react in another way.", "one_of_its_routes": "IrF6(g) → IrF4(g) + 2 F*", "steps": [{"step": "IrF6(g) → IrF6*", "values": "as above"}, {"step": "IrF6* → IrF5* + F*, with no saddle by assumption", "values": "as above"}, {"step": "IrF5* → IrF4* + F*", "values": "as above"}, {"step": "IrF4* → IrF4(g)", "rev-vdW-DF2": [5.01, 5.01, -34.3, -25.1, -18.7], "r²SCAN+rVV10": [5.12, 5.12, -35.4, -26.1, -19.5], "optB88-vdW": [5.32, 5.32, -37.5, -27.8, -21.0], "RPBE": [3.6, 3.6, -19.3, -12.7, -8.2], "log10_prefactor": 19.0}]}, "by_thermodynamics": {"about": "Each reactant's most favourable overall reaction by itself or with the film, whatever its rate, among the calculated solids and this network's gases, by rev-vdW-DF2's free energy at 300 °C.", "IrF6": {"reaction": "2 IrAl(s) + IrF6(g) → 2 AlF3(s) + 3 Ir(s)", "electronic energy, and free energy at 200, 300 and 400 °C with each gas at 1 bar, in eV": {"rev-vdW-DF2": [-15.41, -14.24, -14.01, -13.79], "r²SCAN+rVV10": [-16.25, -15.07, -14.84, -14.62], "optB88-vdW": [-16.02, -14.84, -14.62, -14.39], "RPBE": [-13.09, -11.91, -11.68, -11.46]}, "agreement": "The functionals agree on the sign at 300 °C, where they differ by up to 3.16 eV, or 23% of its mean size."}, "Al(CH3CH(CH2)CH3)3": {"reaction": "1/2 IrAl(s) + Al(CH3CH(CH2)CH3)3(g) → 1/2 IrAl3(s) + 21/4 C(s) + 27/4 CH4(g)", "electronic energy, and free energy at 200, 300 and 400 °C with each gas at 1 bar, in eV": {"rev-vdW-DF2": [-3.01, -6.89, -7.61, -8.3], "r²SCAN+rVV10": [-3.1, -6.99, -7.7, -8.4], "optB88-vdW": [-2.94, -6.82, -7.54, -8.23], "RPBE": [-3.31, -7.19, -7.91, -8.6]}, "agreement": "The functionals agree on the sign at 300 °C, where they differ by up to 0.37 eV, or 5% of its mean size."}}, "decomposition_in_the_gas": {"method": "Single points in Gaussian bases in our DFT code, on PBE0-D3(BJ) structures, for the single steps that a search with the learned potential OrbMol-v2 found likeliest. Saddles have transition-state theory's rates, and bonds that break without one a ceiling, from rejoining at every collision. The rates are for 10 Pa of the vapour in 100 Pa of N2, and are forward ones alone, so less is lost where the products rejoin. Surfaces, chains and routes of several steps aren't counted, and can be far faster. Against 5 measured rates of silanes' and aluminium alkyls' eliminations at high pressure, the rates were off by a mean factor of 18.1 in ωB97M-V, 19.8 in PBE0-D3(BJ) and 86.0 in r²SCAN-D4. As free-energy barriers, in ωB97M-V, 8 differences between them of over 0.2 eV (0.68 on average) were 29% off, and 100% had the right sign. So ωB97M-V missed our pass mark (tenfold, with differences under 50% off and 85% right in sign). No transition metal's rate was checked, nor the slowing at low pressure. These rates aren't in the simulation.", "IrF6": {"fastest_at_400_°C": "IrF6 → IrF5 + F", "log10 of a ceiling on the calculated channels' forward rate per second at 200, 300 and 400 °C": {"ωB97M-V": [-12.5, -7.4, -4.0], "PBE0-D3(BJ)": [-14.9, -9.2, -5.4], "r²SCAN-D4": [-21.1, -14.2, -9.4], "ωB97M(2)": [-13.8, -8.3, -4.7], "CCSD(T)": [-13.4, -8.0, -4.5]}}, "Al(CH3CH(CH2)CH3)3": {"fastest_at_400_°C": "Al(CH3CH(CH2)CH3)3 → AlH(CH3CH(CH2)CH3)2 + CH3C(CH2)CH3", "doubts": ["Some of these results are doubtful; see the notes after them."], "log10 of the calculated channels' forward rate per second at 200, 300 and 400 °C": {"ωB97M-V": [1.4, 3.6, 5.1], "PBE0-D3(BJ)": [2.2, 4.3, 5.7], "r²SCAN-D4": [3.6, 5.4, 6.4], "ωB97M(2)": [1.1, 3.3, 4.9], "CCSD(T)": [1.1, 3.3, 4.9]}, "notes_on_the_results": {"doubts": ["This molecule is one of the check's. At 140 °C and high pressure, ωB97M-V's rate for single molecules is 280 times too fast."]}}}}, "simulated_growth": {"about": "Simulated every 25 °C. Growth is the metal's atoms a nm² in the last cycle, and counts from 0.15. It's unlimited, as in chemical vapour deposition, if it's over 30 or if a dose of the precursor by itself still deposits over a quarter as much after 200 to 1,900 s of it, on the shared steps, which lack any traps or routes that this cycle's add. That deposit may then still be changing, by tenfold or more. What one reactant deposits otherwise is named at about that share, and etching is a net loss of the metal. Such rates assume an endless supply of gas. Self-limited growth needn't be saturated, since the cycle may clear the residues that stop a reactant by itself. A window is where growth is self-limited, the metal's share of the deposit is within 9 at.% of the film's, the precursor doesn't go on depositing with its residues, and no foreign solid is named. One is named only if it's favoured at the end of every dose (in unlimited growth, of the precursor's), among the elements and the incomplete set of compounds, nearly all binary, that were calculated. The face also has to hold over one atom a nm² of each of its foreign elements, even if only in whole ligands, so a solid may be favoured within a window too. Of several, the one that gains most for each of its atoms is named, though another may be more stable. Where the cycles swing, and no solid passes that test in all of them, one that passes it in over half of them is named. Wherever growth passed those tests as self-limited, up to five cycles were also run with the precursor's dose 100 times as long, and likewise with that of any co-reactant with Al or Zn. The precursor's part of a deposit is its metal, and that co-reactant's is all the rest. Unless that part was then under 4.5 atoms a nm², or under 7.5 times the usual growth, whole runs followed with the dose 10 and 100 times as long, and one that swings gives its mean. A rise from one length to the next is steep if each usual dose's length adds over 0.15 atoms a nm², and over a quarter of the usual growth. Growth doesn't count as self-limited where that part passes 45 atoms a nm² (80 for the precursor on a metal, with a co-reactant of Si or B, or with one of Al or Zn where the precursor alone deposits under 0.15) with or after a steep rise, even if it then levels off. Where the hundredfold dose gave under 45, but over 13.5 and over 22.5 times the usual growth, a dose 1,000 times as long was run too, which counts only if its own rise is steep. All those runs start from the clean face, which a longer dose can poison sooner, so a rise can be missed. The amounts are given up to 400 °C, and not for the further runs. All four functionals put every checked deposition from a halide, a carbonyl or RuO4 too far uphill, by about half of its enthalpy's mean size, so a lack of growth, or etching, may be false even where they agree.", "doubt": "AlF or AlF3 leaves as fast as its vapour pressure in the model allows at 375 to 500 °C in rev-vdW-DF2; 500 to 650 °C in r²SCAN+rVV10; 400 to 550 °C in optB88-vdW; 150 °C in RPBE. That rate is an upper bound, and the pressure can be several powers of ten off, so any etching, onset or end of growth there is unsure. At 400 °C in rev-vdW-DF2 the cycles don't settle, but swing, and their mean is given. Such swings need the model's uniform layer, and may not be real. In rev-vdW-DF2 at 400 °C a dose converts or removes nearly all of the main solid in the one layer within reach, so with a deeper reach it might go on. Near or below the simulated amounts of F*, DFT's layers rebuild the face or react, so their saturation is unsure, and a real face may go on reacting.", "rev-vdW-DF2": {"outcomes": {"50 °C": "no growth of IrAl, with solid AlF3 favoured", "75 to 100 °C": "no growth of IrAl, with solid C favoured", "125 to 250 °C": "no growth of IrAl, with solid AlF3 favoured", "275 to 350 °C": "no growth of IrAl, with solid AlF3 favoured; the co-reactant by itself, from the clean face, goes on depositing its own metal", "375 °C": "no growth of IrAl, with solid C favoured; the co-reactant by itself, from the clean face, goes on depositing its own metal", "400 to 450 °C": "growth, off the film's composition, with solid C favoured; a dose converts or removes nearly all of the main solid within reach, so the amounts may depend on that assumed depth; the co-reactant by itself, from the clean face, goes on depositing its own metal", "475 to 550 °C": "the cycles deposit an excess of the co-reactant's metal, off the film's composition, with solid C favoured; a dose converts or removes nearly all of the main solid within reach, so the amounts may depend on that assumed depth", "575 °C": "growth, off the film's composition, with solid C favoured; a dose converts or removes nearly all of the main solid within reach, so the amounts may depend on that assumed depth; the co-reactant by itself, from the clean face, goes on depositing its own metal", "600 to 650 °C": "the cycles deposit an excess of the co-reactant's metal, off the film's composition, with solid C favoured; a dose converts or removes nearly all of the main solid within reach, so the amounts may depend on that assumed depth; the co-reactant by itself, from the clean face, goes on depositing its own metal"}, "°C": [100, 150, 200, 250, 300, 350, 400], "Ir in a cycle": [0, 0, 0, 0, 0, 0, 0.47], "Al in a cycle": [0, 0, 0, 0, 0, -0.042, 5.7], "Ir from the precursor alone": [0, 0, 0, 0, 0, 0, 0], "atoms from Al(CH3CH(CH2)CH3)3 alone, in one dose after a long exposure of the clean face": [0, 0, 0.013, 0.088, 1.4, 9.3, 12], "where_the_film_loses_almost_only_Al,_which_can't_last": "325 to 350 °C", "where_the_layer_swings_from_cycle_to_cycle_so_that_the_last_ones'_mean_is_given": "400 and 450 °C", "at_375_°C_where_the_cycles_give_no_growth": {"left_on_each_nm2": {"F*": 9.5, "C2*": 3.2, "Al(CH3CH(CH2)CH3)3F*": 1.3, "Ir*": 0.055}}}, "r²SCAN+rVV10": {"outcomes": {"50 to 100 °C": "no growth of IrAl, with solid AlF3 favoured", "125 to 200 °C": "no growth of IrAl, with solid C favoured", "225 to 325 °C": "no growth of IrAl, with solid AlF3 favoured", "350 to 475 °C": "no growth of IrAl, with solid AlF3 favoured; the co-reactant by itself, from the clean face, goes on depositing its own metal", "500 °C": "no growth of IrAl, with solid C favoured; the co-reactant by itself, from the clean face, goes on depositing its own metal", "525 °C": "no growth of IrAl, with solid C favoured; a dose converts or removes nearly all of the main solid within reach, so the amounts may depend on that assumed depth; the co-reactant by itself, from the clean face, goes on depositing its own metal", "550 °C": "growth, with solid C favoured; the co-reactant by itself, from the clean face, goes on depositing its own metal", "575 to 600 °C": "growth, off the film's composition, with solid C favoured; a dose converts or removes nearly all of the main solid within reach, so the amounts may depend on that assumed depth; the co-reactant by itself, from the clean face, goes on depositing its own metal", "625 to 650 °C": "the cycles deposit an excess of the co-reactant's metal, off the film's composition, with solid C favoured; a dose converts or removes nearly all of the main solid within reach, so the amounts may depend on that assumed depth; the co-reactant by itself, from the clean face, goes on depositing its own metal"}, "°C": [100, 150, 200, 250, 300, 350, 400], "Ir in a cycle": [0, 0, 0, 0, 0, 0, 0], "Al in a cycle": [0, 0, 0, 0, 0, 0, 0], "Ir from the precursor alone": [0, 0, 0, 0, 0, 0, 0], "atoms from Al(CH3CH(CH2)CH3)3 alone, in one dose after a long exposure of the clean face": [0, 0, 0, 0, 0.03, 0.33, 2.1], "still_changing_in_the_last_cycle": "475 °C", "where_the_film_loses_almost_only_Al,_which_can't_last": "450 °C", "where_the_layer_swings_from_cycle_to_cycle_so_that_the_last_ones'_mean_is_given": "500 to 550 °C", "at_400_°C_where_the_cycles_give_no_growth": {"left_on_each_nm2": {"F*": 14, "AlF3*": 4.9, "Ir*": 0.07}}}, "optB88-vdW": {"outcomes": {"50 to 100 °C": "no growth of IrAl, with solid C favoured", "125 to 225 °C": "no growth of IrAl, with solid AlF3 favoured", "250 to 350 °C": "no growth of IrAl, with solid AlF3 favoured; the co-reactant by itself, from the clean face, goes on depositing its own metal", "375 °C": "no growth of IrAl, with solid AlF3 favoured", "400 to 425 °C": "no growth of IrAl, with solid C favoured", "450 to 525 °C": "self-limited growth, off the film's composition, with solid C favoured; a dose converts or removes nearly all of the main solid within reach, so the amounts may depend on that assumed depth", "550 to 575 °C": "growth, off the film's composition, with solid C favoured; a dose converts or removes nearly all of the main solid within reach, so the amounts may depend on that assumed depth; the deposit rises steeply with a longer dose of Al(CH3CH(CH2)CH3)3, to several layers", "600 to 650 °C": "growth, off the film's composition, with solid C favoured; a dose converts or removes nearly all of the main solid within reach, so the amounts may depend on that assumed depth; the co-reactant by itself, from the clean face, goes on depositing its own metal"}, "°C": [100, 150, 200, 250, 300, 350, 400], "Ir in a cycle": [0, 0, 0, 0, 0, 0, 0], "Al in a cycle": [0, 0, 0, 0, 0, -0.012, -0.13], "Ir from the precursor alone": [0, 0, 0, 0, 0, 0, 0], "atoms from Al(CH3CH(CH2)CH3)3 alone, in one dose after a long exposure of the clean face": [0, 0, 0, 0.29, 0.65, 0.84, 0], "where_the_film_loses_almost_only_Al,_which_can't_last": "50 and 350 to 400 °C", "where_the_layer_swings_from_cycle_to_cycle_so_that_the_last_ones'_mean_is_given": "450 °C", "at_400_°C_where_the_cycles_give_no_growth": {"left_on_each_nm2": {"F*": 9.1, "AlF3*": 4.8, "C2*": 3.5, "Ir*": 0.096}, "most_limiting_step": "AlF3* → AlF3(g), in the dose and purge of Al(CH3CH(CH2)CH3)3. Its barrier on the bare face is 2.29 eV. Made ten times faster both ways, it raises the growth a few cycles later from -1.7e-05 to 0.033, the most of 9 tried that pile up no residue. Over the last 20 of 200 more cycles the mean growth is 0.16 with that haste, and about 0 without. The gas's vapour pressure may be what limits it."}}, "RPBE": {"outcomes": {"50 to 150 °C": "no growth of IrAl, with solid AlF3 favoured", "175 to 650 °C": "no growth of IrAl"}, "°C": [100, 150, 200, 250, 300, 350, 400], "Ir in a cycle": [0, 0, 0, 0, 0, 0, 0], "Al in a cycle": [0, 0, 0, 0, 0, 0, 0], "Ir from the precursor alone": [0, 0, 0, 0, 0, 0, 0], "where_the_film_loses_almost_only_Al,_which_can't_last": "75 and 125 °C", "at_400_°C_where_the_cycles_give_no_growth": {"left_on_each_nm2": {"F*": 14, "Ir*": 0.22}}}, "rev-vdW-DF2, if every adsorbate crowds every other": {"50 to 350 °C": "no growth of IrAl, with solid AlF3 favoured", "375 to 400 °C": "no growth of IrAl, with solid C favoured", "425 to 500 °C": "no growth of IrAl, with solid AlF3 favoured", "525 to 550 °C": "no growth of IrAl", "575 to 650 °C": "no growth of IrAl, with solid C favoured"}, "rev-vdW-DF2, if a metal atom can join or leave the film with one halogen, as at a kink": {"50 °C": "no growth of IrAl, with solid AlF3 favoured", "75 to 100 °C": "no growth of IrAl, with solid C favoured", "125 to 250 °C": "no growth of IrAl, with solid AlF3 favoured", "275 to 350 °C": "no growth of IrAl, with solid AlF3 favoured; the co-reactant by itself, from the clean face, goes on depositing its own metal", "375 °C": "no growth of IrAl, with solid C favoured; the co-reactant by itself, from the clean face, goes on depositing its own metal", "400 to 450 °C": "growth, off the film's composition, with solid C favoured; a dose converts or removes nearly all of the main solid within reach, so the amounts may depend on that assumed depth; the co-reactant by itself, from the clean face, goes on depositing its own metal", "475 to 550 °C": "the cycles deposit an excess of the co-reactant's metal, off the film's composition, with solid C favoured; a dose converts or removes nearly all of the main solid within reach, so the amounts may depend on that assumed depth", "575 °C": "growth, off the film's composition, with solid C favoured; a dose converts or removes nearly all of the main solid within reach, so the amounts may depend on that assumed depth; the co-reactant by itself, from the clean face, goes on depositing its own metal", "600 to 650 °C": "the cycles deposit an excess of the co-reactant's metal, off the film's composition, with solid C favoured; a dose converts or removes nearly all of the main solid within reach, so the amounts may depend on that assumed depth; the co-reactant by itself, from the clean face, goes on depositing its own metal"}}, "one_simulated_cycle": {"about": "The mean of the last 48 of the 100 cycles, which swing, of rev-vdW-DF2's simulation at 400 °C, on each nm². Only the largest amounts are given.", "doses": [{"dose": "IrF6", "gases_given_off_less_taken_up": {"IrF6(g)": -4.5, "AlF(g)": 2.7, "IrF4(g)": 2.6, "IrF5(g)": 1.5, "AlF3(g)": 0.56, "Al(CH3CH(CH2)CH3)F2(g)": 0.095, "HF(g)": 0.013}, "left_after_its_purge": {"C2*": 4.9, "AlF3*": 4.8, "F*": 3.7, "CHCC*": 0.92, "Ir*": 0.064}, "change_in_solids": {"Ir(s)": 0.81, "Ir2Al9(s)": -0.17}}, {"dose": "Al(CH3CH(CH2)CH3)3", "gases_given_off_less_taken_up": {"CH3C(CH2)CH3(g)": 29, "H2(g)": 19, "Al(CH3CH(CH2)CH3)3(g)": -11, "CH2CCH2(g)": 1.9, "AlF3(g)": 1.1, "C2H2(g)": 0.78, "CH3CCH(g)": 0.67}, "left_after_its_purge": {"C2*": 4.9, "AlF3*": 4.2, "Al*": 1.8, "CHCC*": 0.91, "AlF*": 0.55, "F*": 0.17}, "change_in_solids": {"IrAl(s)": -1.0, "Ir2Al9(s)": 0.91, "Ir(s)": -0.81}}]}, "simulated_window_up_to_400_°C": {"rev-vdW-DF2": "none", "r²SCAN+rVV10": "none", "optB88-vdW": "none", "RPBE": "none", "agreement": "No functional has one.", "rev-vdW-DF2, if every adsorbate crowds every other": "none", "rev-vdW-DF2, if the steps whose tops weren't found have no barrier": "none", "rev-vdW-DF2, if a metal atom can join or leave the film with one halogen, as at a kink": "none"}}